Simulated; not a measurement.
{"formula": "CuInCr4S8", "space_group": "F-43m", "property": "surface energy and band edges", "of": {"face": "(1 1 0)", "termination": "S, with CrS at 0.30 Å and CuInCr2S4 at 2.00 Å beneath it as cut"}, "method": {"name": "r²SCAN on a slab, with HSE06 for the band edges that are marked so", "program": "dft", "known_error": "Magnets with a gap are untested, and on ten faces of other crystals ionisation energies were on average 0.8 eV too low in r²SCAN and 0.4 eV off in HSE06, and up to 1.7 and 1.1 too low."}, "notes": ["The slab was started in the crystal's magnetic order, and no other was tried at the face.", "The band edges are the crystal's own, and leave out the face's states in the gap.", "The moments are sizes, for each element's outermost atoms, however deep those lie. Each is within a sphere whose radius is about 0.4 of its atom's shortest bond, so a change in that bond at the face changes the value by that alone.", "The cut isn't flat, but goes round some atoms.", "The cut breaks 11.2 Cr–S (2.44 Å) and 2.8 Cu–S (2.31 Å) bonds per nm², for the two new faces together.", "The slab's atoms weren't shaken in DFT, so any distortion that orders the orbitals at the face may have been missed. In our tests with a U on six faces whose ions have a choice of orbitals, shaking lowered two surface energies, by 12 and 23%.", "The slab is bare and stoichiometric. A learned potential (PET-OMat) chose its cut and starting positions, from which r²SCAN relaxed it, with its middle held. A reconstruction may have been missed.", "The remaining notes are on the crystal's structure and ground state.", "r²SCAN can choose the wrong magnetic order, or give one to a crystal that really has none."], "caution": "The crystal's structure or ground state is in some doubt; see the notes after the results.", "structure": {"cell": {"a": 10.073}, "sites": [["Cu", "4a", 0, 0, 0], ["In", "4c", 0.25, 0.25, 0.25], ["Cr", "16e", 0.6304, 0.6304, 0.6304], ["S", "16e", 0.3897, 0.3897, 0.3897], ["S", "16e", 0.8676, 0.8676, 0.8676]], "relaxed_in": "r²SCAN", "starting_structure": "a calculated one from the Materials Cloud three-dimensional crystals database, as copied in the data set Massive Atomic Diversity", "slab": {"atoms": 84, "thickness_A": 21.4, "surface_cell": {"a": 7.13, "b": 10.04, "gamma": 90.0}}}, "values": {"surface_energy_J_per_m2": 0.85, "ionisation_energy_eV": 5.89, "electron_affinity_eV": 4.76, "ionisation_energy_hse06_eV": 6.3, "electron_affinity_hse06_eV": 4.46, "gap_at_face_eV": 0.77, "empty_surface_states_below_conduction_bottom_eV": 0.36, "tensile_surface_stress_averaged_over_directions_N_per_m": 0.1, "outer_atoms_move_out_from_slab_middle_A": {"S": 0.09}, "moment_within_spheres_of_topmost_atoms_μB": {"Cr": 2.6}, "their_moment_within_spheres_in_the_crystal_μB": {"Cr": 2.7}}, "ground_state": {"method": "r²SCAN", "program": "dft", "energy_above_hull_meV_per_atom": 0, "magnetic_order": "antiferromagnetic"}, "notes_on_the_results": {"notes": ["The remaining notes are on the crystal's structure and ground state.", "In its magnetic order, a distortion strains the crystal by up to 0.3% and shifts atoms by up to 0.01 Å, which is averaged out in the structure that is given.", "Without a U, the gap in r²SCAN of a compound with moments on an open d shell can be several times too narrow."]}, "run_times": {"this_property": ["The learned potential PET-OMat, first guess at the structure, which DFT may not use (28 atoms): 8 s on 4 vCPUs (Intel Xeon).", "The learned potential PET-OMat, screening and relaxations of candidate slabs, 7 runs: from 12 s (at most 96 atoms) to 2.7 min (at most 200 atoms, 2 faces) on 16 vCPUs (Intel Xeon), summing to 11 min.", "r²SCAN single point, 20 runs (spin-polarised): from 24 s (28 atoms, 60 k-points) to 9.0 min (168 atoms, 6 k-points, cell with vacuum) on 16 vCPUs (AMD EPYC), summing to 61 min.", "r²SCAN single point, 4 runs (28 atoms, spin-polarised): from 23 s (3×3×3 k-mesh) to 42 s (32 k-points) on 4 vCPUs (AMD EPYC), summing to 2.3 min.", "r²SCAN single point, 4 runs (spin-polarised, cell with vacuum): from 17 min (168 atoms, 20 k-points) to 56 min (140 atoms, 30 k-points) on 32 vCPUs (Intel Xeon), summing to 2.2 h.", "r²SCAN relaxation in a fixed cell, 4 runs (spin-polarised, cell with vacuum, 5 steps): from 73 s (56 atoms, 6 k-points) to 5.1 min (168 atoms, 4 k-points) on 16 vCPUs (AMD EPYC), summing to 13 min.", "r²SCAN single point with band energies, 2 runs (bands at 14 k-points, spin-polarised, cell with vacuum): 4.9 min (84 atoms, 12 k-points) and 18 min (168 atoms, 6 k-points) on 16 vCPUs (AMD EPYC).", "r²SCAN single point with band energies (28 atoms, 18 k-points, bands at 1 k-point, spin-polarised): 23 s on 4 vCPUs (AMD EPYC).", "HSE06 single point with band energies (28 atoms, 18 k-points, bands at 1 k-point, spin-polarised): 73 s on 16 vCPUs (AMD EPYC).", "HSE06 single point (56 atoms, 6 k-points, spin-polarised, cell with vacuum): 63 min on 32 vCPUs (AMD EPYC).", "HSE06 single point, out of memory (112 atoms, 4 k-points, spin-polarised, cell with vacuum): 26 s on 16 vCPUs (AMD EPYC).", "Together these used 133 vCPU-hours.", "These runs were for 7 cuts of its faces together."]}}